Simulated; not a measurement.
{"formula": "La3MnSe6", "space_group": "Cmc2_1", "property": "relaxed structure and formation energy", "method": {"name": "r²SCAN+rVV10", "program": "dft"}, "notes": ["A learned potential took the relaxation's first steps, and DFT finished it. No distortion of lower symmetry was looked for, except any that an order of spins or orbitals brings, so the crystal may be unstable against one.", "The hull is built from a list of measured and predicted phases of these elements, in the same method. Most of those were relaxed by a learned potential and then loosely by DFT, which in a few left the potential's cell as it was.", "In our tests the cohesive energies of 22 transition metals missed by 0.4 eV per atom on average, and a compound carries its elements' errors in proportion.", "The states at the Fermi level are averaged over about 0.1 eV.", "A label such as La1 counts that element's sites, in the structure's order.", "Our list of phases has no other structure of this formula, so none was compared.", "Without a U, r²SCAN+rVV10 can turn an insulating sulfide or selenide with moments into a metal, as r²SCAN did GaV₄S₈ in our tests, though most such metals had no gap in HSE06 either.", "r²SCAN+rVV10 can give a metal moments that are too large, or that the real one lacks, and can choose the wrong order."], "values": {"formation_energy_eV_per_atom": -1.867, "energy_above_hull_meV_per_atom": 112, "cohesive_energy_eV_per_atom": 5.1, "band_gap_eV": 0.0, "states_at_fermi_level_per_eV_per_atom": 0.45, "unenhanced_sommerfeld_coefficient_mJ_per_K2_per_mol_of_atoms": 1.06, "density_g_per_cm3": 5.39, "volume_Å3_per_atom": 29.12, "magnetic_order": "ferromagnetic", "kind_of_order_is_decided_in_this_method": true, "net_moment_μB_per_formula_unit": 4.0, "dimensions_of_bonding": 3, "is_polar": true, "nearest_neighbours_Å": {"Mn–Se": 2.44, "La–Se": 2.93}, "neighbours": {"La1 and La2": "7 Se at 2.93 to 3.20 Å", "Mn": "4 Se (2 at 2.44, 1 at 2.47 and 1 at 2.48 Å) [MnSe₄ tetrahedron, angles 97 to 124°]", "Se1 and Se4": "1 Mn at 2.44 to 2.47 Å and 3 La at 3.02 to 3.19 Å", "Se2": "1 Mn at 2.48 Å and 4 La (2 at 3.17 and 2 at 3.20 Å)", "Se3": "4 La at 2.93 to 3.01 Å"}, "shortest_distances_of_other_pairs_Å": {"La–Mn": 3.88}, "lowest_mixture_of_other_formulas": [{"formula": "La2Se3", "space_group": "Pnma", "share_of_atoms": 0.438, "formation_energy_eV_per_atom": -2.356, "structure_is_by_analogy": true}, {"formula": "La10Se19", "space_group": "P4_2/n", "share_of_atoms": 0.362, "formation_energy_eV_per_atom": -2.102, "structure_is_from": "the Materials Project"}, {"formula": "MnSe", "space_group": "P6_3/mmc", "share_of_atoms": 0.2, "formation_energy_eV_per_atom": -0.93, "structure_is_from": "the Materials Project"}], "energy_above_that_mixture_meV_per_atom": 112}, "structure": {"cell": {"a": 11.627, "b": 14.097, "c": 7.106}, "sites": [["La", "4a", 0, 0.1037, 0], ["La", "8b", 0.1834, 0.4, 0.0846], ["Mn", "4a", 0, 0.3036, 0.6255], ["Se", "4a", 0, 0.2803, 0.2813], ["Se", "4a", 0, 0.4615, 0.7789], ["Se", "8b", 0.1606, 0.0276, 0.2935], ["Se", "8b", 0.1663, 0.24, 0.7916]], "relaxed_in": "r²SCAN+rVV10", "before_relaxation": {"source": "a calculated one from the Alexandria database", "space_group": "Cmc2_1", "cell": {"a": 11.631, "b": 14.345, "c": 7.115}, "sites": [["La", "4a", 0, 0.104, 0], ["La", "8b", 0.1834, 0.4, 0.0786], ["Mn", "4a", 0, 0.3037, 0.6246], ["Se", "4a", 0, 0.2824, 0.2816], ["Se", "4a", 0, 0.4602, 0.7707], ["Se", "8b", 0.1606, 0.0246, 0.2905], ["Se", "8b", 0.1645, 0.2397, 0.7886]]}}, "notes_on_the_results": {"notes": ["Through its 7 Se, La1 shares edges with 8 La and 1 Mn, and corners with 2 La and 1 Mn. Through its 7 Se, La2 shares a face with 1 La, edges with 5 La and 1 Mn, and corners with 5 La and 3 Mn. Through its 4 Se, Mn shares edges with 3 La, and corners with 7 La.", "The formation energy is relative to double hcp La, antiferromagnetic δ-Mn (lower in r²SCAN+rVV10 than its usual form) and trigonal Se."], "on_the_method": {"known_error": "On compounds with a large volume per atom in our tests, it missed measured formation enthalpies by 0.06 eV per atom and volumes by 1.7% on average. Its competing phases and elements may have used any of our builds. Put on one zero, their energies agreed within 0.13 meV per atom in nine of ten, but about one magnetic run in fifty ended in another state."}}, "run_times": {"relaxation_and_ground_state": ["The learned potential PET-OMat, first guess at the structure, which DFT may not use (20 atoms): 10 s on 4 vCPUs (Intel Xeon).", "r²SCAN+rVV10 single point (20 atoms, 16 k-points, spin-polarised): 41 s on 4 vCPUs (AMD EPYC).", "r²SCAN+rVV10 single point, 15 runs (spin-polarised): from 28 s (20 atoms, 96 k-points, light settings) to 4.9 min (80 atoms, 32 k-points, light settings) on 16 vCPUs (AMD EPYC), summing to 18 min.", "r²SCAN+rVV10 single point (80 atoms, 64 k-points, spin-polarised): 11 min on 32 vCPUs (Intel Xeon).", "r²SCAN+rVV10 relaxation, 2 runs (spin-polarised): 83 s (20 atoms, 64 k-points, 8 steps) and 2.0 min (40 atoms, 32 k-points, 5 steps) on 16 vCPUs (AMD EPYC).", "r²SCAN+rVV10 relaxation (80 atoms, 24 k-points, spin-polarised, 13 steps): 18 min on 32 vCPUs (AMD EPYC).", "r²SCAN+rVV10 single point with band energies, 2 runs (20 atoms, 256 k-points, spin-polarised): 98 s (bands at 15 k-points) and 2.7 min (bands at 91 k-points) on 16 vCPUs (AMD EPYC).", "Together these used 23 vCPU-hours."]}}